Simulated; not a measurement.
{"formula": "AcScUO6", "space_group": "P-31c", "property": "Bader charges", "method": {"name": "r²SCAN, with Bader's analysis of the density", "program": "our DFT code", "known_error": "In our tests on over 100 crystals, our DFT code's and VASP's mean charges of an element differed by 0.01 e in the median, and by about 0.3 e at most, in perchlorates, where our DFT code's match a calculation with all the electrons."}, "notes": ["A Bader charge is not an oxidation state: in a salt it's usually smaller, and in an alloy it also counts how the atoms share the space.", "Our own script averages the atoms' charges, and gives any maximum of the density on a bond between two like atoms of a non-metal or metalloid to those atoms.", "The values leave out spin–orbit coupling.", "The remaining notes are on the crystal's structure and ground state.", "Where empty 5f levels set the gap, that in r²SCAN can be far narrower than a hybrid functional's, and we haven't tested it against measurement.", "With spin–orbit coupling a gap in r²SCAN is usually too narrow, so it needn't be nearer the real one than the gap without."], "values": {"mean_charges_e": {"Sc": 2.09, "Ac": 2.4, "U": 2.96, "O": -1.24}, "mean_basin_volumes_Å3": {"Sc": 8.5, "Ac": 23.1, "U": 14.3, "O": 16.1}}, "structure": {"cell": {"a": 5.606, "c": 10.471}, "sites": [["Sc", "2c", "1/3", "2/3", 0.25], ["Ac", "2b", 0, 0, 0], ["U", "2d", "2/3", "1/3", 0.25], ["O", "12i", 0.004, 0.3694, 0.6443]], "relaxed_in": "r²SCAN", "starting_structure": "a calculated one from the Alexandria database"}, "ground_state": {"method": "r²SCAN", "program": "our DFT code", "energy_above_hull_meV_per_atom": 0, "magnetic_order": "none"}, "run_times": {"this_property": ["Our DFT code, r²SCAN single point with Bader charges (18 atoms, 196 k-points): 55 s on 4 vCPUs (Intel Xeon)."]}}